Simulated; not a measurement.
{"formula": "ScRh2Si", "space_group": "I4/mmm", "property": "optical response and colour of a metal", "method": {"name": "r²SCAN", "program": "dft", "known_error": "In our tests on 21 metals, its reflectance near 633 nm missed the measured one by 4 percentage points in the median, but by 19 to 28 in copper, TiN and AuAl₂, and in an earlier test by 38 in VN."}, "notes": ["The spectrum is that of independent particles, without local fields or spin–orbit coupling. The free electrons' damping isn't calculated, but taken as 0.1 eV. The transitions between bands are smeared by 0.1 eV, and their lifetimes, which would smooth peaks and dips, are left out.", "A reflectance is a flat surface's at normal incidence, and the colour is that of its mirror reflection in daylight. They and ε are means over polarisations. The film is free-standing and has that mean ε, and the sunlight is AM1.5G. The sphere is far smaller than the wavelength, and a value for a range is a mean over photon energy. The dip is the lowest clear local minimum from 390 to 750 nm, and its place is only rough.", "The lowest plasmon is taken as the first energy at which ε₁ rises through zero with an ε₂ under 2, or under 5 if that zero is sharp. The strongest peak of energy loss can lie far higher. Over 8 eV ε₁ often grazes zero, so the plasmon can be many eV wide, and another zero could have counted. Its energy hasn't been tested against measurement."], "caution": "Some of these results are doubtful; see the notes after them.", "structure": {"cell": {"a": 4.148, "c": 6.659}, "sites": [["Sc", "2a", 0, 0, 0], ["Rh", "4d", 0, 0.5, 0.25], ["Si", "2b", 0, 0, 0.5]], "relaxed_in": "r²SCAN", "starting_structure": "a calculated one from the Alexandria database"}, "values": {"unscreened_plasma_energy_of_free_electrons_eV": 4.91, "least_unscreened_plasma_energy_over_polarisations_eV": 2.18, "polarisation_of_plasmon_and_onset": "along c", "lowest_plasmon_eV": 15.91, "interband_onset_eV": null, "reflectance_percent": {"450 nm": 44, "550 nm": 44, "633 nm": 46, "650 nm": 48}, "permittivity_at_633_nm": {"ε1": 8.8, "ε2": 14}, "dip_in_reflectance": {"wavelength_nm": 390, "reflectance_percent": 40}, "interband_ε2": {"0.5 eV": 13, "0.75 eV": 10, "1 eV": 11, "1.25 eV": 13, "1.5 eV": 14, "2 eV": 14, "3 eV": 13, "5 eV": 14}, "colour_CIELAB": {"L*": 72, "a*": 1, "b*": 0, "C*": 1}, "sunlight_absorbed_by_an_opaque_piece_percent": 47, "daylight_through_a_10_nm_film_percent": 28, "width_of_hyperbolic_range_eV": 0.78, "absorption_of_a_small_sphere_in_water_um2_per_um3": {"400 to 700 nm": 14, "700 to 1350 nm": 4.2}, "mean_interband_ε2_from_800_to_2500_nm": 12}, "ground_state": {"method": "r²SCAN", "program": "dft", "energy_above_hull_meV_per_atom": 69, "magnetic_order": "none"}, "notes_on_the_results": {"notes": ["The free electrons' plasma energy is 4.91 eV (2.2 across c and 7.9 along c). The plasmon is given for light polarised along c, where the crystal conducts best. That polarisation's ε₁ first rises through zero at 2.08 eV, but with an ε₂ of 6.7 that is too damped to count as a plasmon. The lowest zero that is sharp, or has little loss, is the plasmon at 15.91 eV.", "Up to 8 eV, the mean ε₂ of the transitions between bands has local peaks of 17 at 2.5 eV and 15 at 4.1 eV. For light polarised along c, the ε₂ of the transitions between bands is already over 1 at 0.3 eV, the lowest energy that is looked at, so no onset is given. A clear window, in which it stays under 1 just above the plasmon, is looked for only where the plasmon lies under 5 eV.", "At 633 nm, by axis, ε is 14 + 18i across c and −2.3 + 6.1i along c. Depending on the polarisation, it reflects 47% across c and 44% along c, a contrast of 3 points.", "Between 0.5 and 5 eV, a small sphere of it in water absorbs with its most prominent peak at 1.92 eV, where its cross-section for each volume is 15 μm² per μm³ and ε is −3.2 + 6.0i for the polarisation that absorbs most. By 5 eV that cross-section has risen further, to 36. The sphere's plasmon needs ε₁ near −3.5 and a small ε₂.", "From 0.65 eV to 1.43 eV the crystal is hyperbolic: ε₁ is negative for one polarisation and positive for another, and in both larger in size than ε₂. The loss matters least at 0.89 eV, where ε is 20 + 14i across c and −66 + 12i along c. Its lower end is set by the positive ε₁, and just beyond it ε is 15 + 15i across c. Its upper end is set by the positive ε₁, and just beyond it ε is 18 + 18i across c.", "Its free electrons move almost only along one direction. Such a metal often opens a gap by a Peierls distortion, which needs a larger cell or less symmetry than the relaxation allows.", "The remaining notes are on the crystal's structure and ground state.", "Another structure of this formula, one from OQMD in space group Cmcm, lies 27 meV per atom below the crystal."]}, "run_times": {"this_property": ["r²SCAN single point with independent-particle optics (4 atoms, 1,024 k-points, 60 bands, k·p interpolation between the k-points): 74 s on 4 vCPUs (Intel Xeon)."]}}